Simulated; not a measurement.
{"formula": "CaOBr2", "space_group": "Cm", "property": "spin–orbit splittings at the band edges", "method": {"name": "r²SCAN with spin–orbit coupling", "program": "dft", "known_error": "In our tests on 11 semiconductors with no atom heavier than tellurium, r²SCAN's split-off energies were typically 5% under the measured ones (in Carrier and Wei, arXiv:cond-mat/0403409), while its gaps are usually too narrow, and its spin splittings have had only one test against measurement (Sakano et al., arXiv:1205.3005)."}, "notes": ["The bands, and so the gap, were made self-consistent with spin–orbit coupling, with no atom moved.", "Coordinates of k are in the reciprocal axes of the conventional cell.", "The remaining notes are on the crystal's structure and ground state.", "The gap of a halide in r²SCAN is typically 25 to 35% too narrow, by our tests."], "values": {"r²SCAN_gap_without_the_coupling_eV": 2.47, "r²SCAN_gap_with_the_coupling_eV": 2.41, "valence_top_at": "Γ", "conduction_bottom_at": "zone-boundary point k = (0, 0, 0.5)", "valence_spin_splitting_meV": 0, "valence_spin_splitting_coefficient_α_eV_Å": 0.09, "conduction_spin_splitting_meV": 0, "conduction_spin_splitting_coefficient_α_eV_Å": 0.07}, "structure": {"cell": {"a": 6.794, "b": 4.005, "c": 7.706, "beta": 112.81}, "sites": [["Ca", "2a", 0, 0, 0], ["O", "2a", 0.299, 0, 0.9071], ["Br", "2a", 0.1039, 0, 0.6545], ["Br", "2a", 0.7747, 0, 0.2597]], "relaxed_in": "r²SCAN", "starting_structure": "a calculated one from the Open Quantum Materials Database"}, "ground_state": {"method": "r²SCAN", "program": "dft", "energy_above_hull_meV_per_atom": 37, "magnetic_order": "none"}, "notes_on_the_results": {"notes": ["Without the coupling, neither edge is a threefold level that lies clear of the other bands, so no split-off energy is given.", "Spins at the valence edge: the band's two branches lie within 1 meV of each other. Near Γ they part by 2αk, with a linear coefficient α of 0.09 eV Å along [0 1 0] and next to nothing across it. The spins keep mostly to one axis, along [1 0 2]. Their component along it makes up 100% of their squared length, with each direction of k weighted by its splitting squared. Rashba's pattern makes up 54% of the spins' squared length, with the same weights.", "Spins at the conduction edge: the band's two branches lie within 1 meV of each other. Near the zone-boundary point k = (0, 0, 0.5) they part by 2αk, with a linear coefficient α of 0.07 eV Å across [1 0 −2] and next to nothing along it. The spins mix Rashba's pattern with Dresselhaus's. Their component along any one axis makes up at most 56% of their squared length, with each direction of k weighted by its splitting squared. Rashba's pattern makes up 74% of the spins' squared length, with the same weights."]}, "run_times": {"this_property": ["r²SCAN+SOC single point with band energies (4 atoms, 96 k-points, with a search for the band edges over many further k-points): 6 s on 16 vCPUs (AMD EPYC)."]}}